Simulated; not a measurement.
{"formula": "BaTe2F10", "space_group": "C2/c", "property": "refractive index and optical absorption", "method": {"name": "r²SCAN+rVV10 by independent particles, moved to HSE06's gap, without excitons, local fields, phonons or spin–orbit coupling", "program": "dft", "known_error": "In our tests on 54 crystals with direct gaps over 1.2 eV, it missed the refractive index measured below the gap by 3% on average, while Abbe numbers were about a quarter too high, and absorption near the edge was often only half the measured."}, "notes": ["Local fields would lower the index and the absorption most for light polarised perpendicular to its layers. In our tests on four layered semiconductors, that index less the one within the layers was 0.2 to 0.6 too high, so a large birefringence may be half the real one, and a small one many times too small or of the wrong sign. If p, d or f levels of Te form a band edge, spin–orbit coupling mixes them, which can shrink the spread between polarisations.", "The onsets rest on HSE06's gap, which is too narrow in such halides, and leave out excitons, which lower a real edge and so take back part of that error. In our tests on five, that gap lay from 1.5 eV under the measured edge of absorption to 0.3 above it.", "Coordinates of k are in the reciprocal axes of the conventional cell.", "The remaining notes are on the crystal's structure and ground state.", "The gap of a halide in r²SCAN+rVV10 is typically 25 to 35% too narrow, by our tests."], "caution": "Some of these results are doubtful; see the notes after them.", "structure": {"cell": {"a": 17.112, "b": 4.816, "c": 9.992, "beta": 111.54}, "sites": [["Ba", "4e", 0, 0.04, 0.25], ["Te", "8f", 0.1606, 0.452, 0.5642], ["F", "8f", 0.061, 0.2538, 0.555], ["F", "8f", 0.0737, 0.4389, 0.8695], ["F", "8f", 0.1094, 0.2747, 0.1522], ["F", "8f", 0.1676, 0.0968, 0.4625], ["F", "8f", 0.2024, 0.2612, 0.7485]], "relaxed_in": "r²SCAN+rVV10", "starting_structure": "a calculated one from the Materials Project"}, "values": {"refractive_index_at_long_wavelengths": 1.64, "electronic_permittivity": 2.69, "refractive_index_at_589_nm": 1.66, "refractive_index_at_589_nm_by_polarisation": {"at 8° from a": 1.61, "along b": 1.67, "nearly perpendicular to the ab plane": 1.7}, "birefringence_at_long_wavelengths": 0.08, "birefringence_at_589_nm": 0.086, "abbe_number": 49, "onset_of_direct_absorption_at_1_per_μm_eV": 6.69, "onset_above_band_gap_eV": 0.14, "onset_of_direct_absorption_at_10_per_μm_eV": 6.77, "direct_absorption_at_589_nm_per_μm": 0, "efficiency_of_an_ideal_solar_cell_0.5_μm_thick_by_direct_absorption_percent": 0.0}, "ground_state": {"method": "r²SCAN+rVV10", "program": "dft", "energy_above_hull_meV_per_atom": 0, "magnetic_order": "none"}, "notes_on_the_results": {"notes": ["Every transition is moved up by 0.97 eV, which makes the least direct gap 6.69 eV, as in HSE06. The band gap in HSE06 is 6.56 eV, and without phonons nothing is absorbed between the two.", "The transition across r²SCAN+rVV10's least direct gap, at a point near k = (0.68, 0.35, −0.06), is allowed: its Kane energy 2|p|²/m is 1.04 eV, as a mean over polarisations.", "Some polarisation reaches 1 per μm at 6.69 eV, and at 6.80 eV all of them do, a spread of 0.10 eV. The first polarisation lies along b and the last at 23° from a, 90° apart.", "Up to 14 eV, the mean ε₂, smoothed, has peaks of 3.6 at 7.4 eV, 2.2 at 8.9 eV, 2.6 at 10.4 eV and 2.3 at 13.0 eV.", "Spin–orbit coupling, which is left out, narrows the least direct gap by 0.10 eV, and may move the onsets by as much."]}, "run_times": {"this_property": ["HSE06 single point with band energies (26 atoms, 16 k-points, bands at 4 k-points): 27 s on 16 vCPUs (AMD EPYC).", "r²SCAN+rVV10 single point with independent-particle optics, 2 runs (26 atoms, 60 k-points): 21 s (1 k-point for the optics, 65 empty bands) and 6.5 min (97 empty bands) on 16 vCPUs (AMD EPYC).", "Together these used 2.0 vCPU-hours."]}}